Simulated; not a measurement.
{"film": "amorphous InGaZnO₄ (cooled at 270 K/ps)", "defect": "one added Cl", "series": "Added Cl atoms in amorphous InGaZnO₄ (cooled at 270 K/ps), from site to site", "method": "Plane-wave PAW DFT in our DFT code, at the one k-point (¼, ¼, ¼) and at the film's own fixed lattice. r²SCAN found the structures, with the middle of a smooth cutoff at 330 eV in the searches and then at 540 eV. HSE06, DD-PBE0 and HISS are single points at those structures, at 510 eV. DD-PBE0 has 1/ε∞ = 0.279 of exact exchange, by the film's calculated ε∞, and HISS is a double range-separated hybrid. An even number of electrons was relaxed without spin, and then tested for a lower magnetic state in r²SCAN, but not in the hybrids. \"HSE06, relaxed\" is no single point, but has each structure converged again in HSE06. At each charge DFT relaxed starting structures about the site. Where a first round of those gave a form of the wanted sort, with an even number of electrons, a learned potential proposed more. The lowest form of that sort was taken, which needn't be the lowest in the cell. Where hops were searched, it then settled, step by step, into any lower minimum that it reaches with its charge kept, either over less than 0.2 eV or, if that minimum is no hop away, by a way no higher than its lowest hop. The film wasn't annealed about it. Only the ion Cl⁻ was searched, between the film's atoms or in the place of an O that it pushes out. The first starts lay within about 3.5 Å of the chosen O, and were followed wherever they relaxed to. A formation energy has the Fermi level at the same method's conduction edge, counts Cl from ½Cl₂ at rest, and has Kumagai and Oba's correction for a charge's images. The edges are from a 2×2×2 mesh through Γ. Electrons that spread over more than a quarter of the atoms are the band's, and give no value. Atoms' charges and spins, lengths and harmonic wavenumbers are r²SCAN's, the last with all but the defect's own atoms held. A free energy adds the ideal gases, those atoms' modes and an O₂'s spin states, less the chosen O's three modes for each O of the film that those atoms include or replace, and no other change in the film's vibrations or edges. To see whether the glass itself had relaxed, each of r²SCAN's forms was undone and relaxed, which can miss a gain. A form one hop away wasn't, and may include one. It's the end of a hop that was recorded, and others may end lower. In, Ga and Zn count as bonded to O, F or N within 2.65, 2.35 and 2.5 Å, and to Cl within 0.35 more. Two anions are bonded within 2.1 Å, or 2.3 with Cl. A metal's count of O leaves out an added O₂. Its bond to O is broken or made if it passes that length by 0.15 Å on both sides. Coordinates are in Å from the middle of the defect's anions, or from the O that has most of a lone hole, as are a form's distances to the chosen site and to other forms. The film's change leaves out any atom that is added or taken out, with its bonds.", "film's_making": "The film is modelled by 8 cubic, periodic and stoichiometric cells of 168 atoms, with no surface and no hydrogen of their own. A learned potential cooled each from a melt, at 270 K/ps from 1,900 to 700 K, at no pressure. r²SCAN relaxed the cells to zero pressure, though a cube keeps a shear stress of about 1 GPa, and aged them: it put a vacancy (neutral, and +2) or a proton at each O, or a hydride beside each metal atom, relaxed, undid that and relaxed again, and kept any form that was over 0.04 eV lower with no O–O or metal–metal bond. A wider search can still find lower ones. A sputtered or ALD film isn't made so, and its structure may differ.", "known_errors": "At 30 sites of ten such defects in three compositions, r²SCAN's search was repeated with up to twice the starts and other random shakes. Of their 55 forms, 51 kept their energy within 0.05 eV. The other four differed by 0.3 to 0.5 eV (20 to 35% of r²SCAN's mean gap), two each way, so a search can miss a lower form. In cells four times as large, relaxed again in r²SCAN at the lower cutoff and with no new search, 55 formation energies moved by 0.13 eV, and 39 levels by 0.12 (root mean squares; both about 9% of that gap). Those of charged added O, of two holes and of two trapped electrons moved by up to 0.5. At the same structures, 16 r²SCAN levels differed in VASP by 0.04 eV, and 47 formation energies by 0.08 (root mean squares; 3 and 6% of that gap).", "lab_check": "No energy or level of this defect in an amorphous film was compared with a measurement, so those and their trends with composition are unchecked. In crystals, the enthalpies of making ZnCl₂, GaCl₃ and InCl₃ from their metals' oxides and Cl₂, with O₂ given off, were compared with measured ones, at 298 K and with r²SCAN's harmonic modes. HSE06's were 0.06 eV off for each Cl (a root mean square; 25% of these small enthalpies), within our bar of 0.2 eV, r²SCAN's 28%, DD-PBE0's 24% and HISS's 9%. HSE06's changes between metals were off by 12% of the measured changes, within our bar of 50%. None has dispersion, which would lower these open crystals, so errors may cancel there. HSE06's gap of amorphous InGaZnO₄ is 21% under measured ones, and DD-PBE0's and HISS's are 8 to 9% over.", "cell": {"atoms": "In24 Ga24 Zn24 O96", "side_Å": 12.87, "film's_density_g/cm³": 5.75}, "site": "cell 4, site 79, an O that was chosen at random, apart from its cell's others, though its defect then led to a lower form of the cell", "cell's_gap_eV": {"r²SCAN": 1.17, "HSE06": 2.3, "DD-PBE0": 3.28, "HISS": 3.18, "HSE06, relaxed": 2.38}, "calculated_static_permittivity_in_the_correction": 12.3, "charges": [{"charge": "−1", "starting_structures": "45", "it_is": "a chloride ion", "its_anions": [{"atom": "Cl", "its_metals_(and_how_many_O_each_has)": "In at 2.56 Å (5 O), In at 2.67 Å (4 O), Zn at 2.68 Å (3 O), Zn at 2.85 Å (5 O)", "Bader_charge_e": -0.65}], "from_the_chosen_site_Å": 6.52, "film's_change": {"furthest_move": "O by 0.59 Å", "move_over_0.5_Å": "1 O", "bonds_broken": "3 In–O and 2 Ga–O", "bonds_made": "1 In–O and 1 Zn–O"}, "atoms_within_3.5_Å_xyz": "Cl 0.00 0.00 0.00; In 1.46 1.70 1.23; In -1.19 2.28 -0.72; Zn 1.84 0.62 -1.85; O -2.01 -0.70 -1.78; Zn -2.81 -0.39 0.27; O 2.84 1.02 -0.25; O -1.98 -0.76 2.23; O 0.70 3.04 -0.29; O 2.20 0.14 2.47; O -1.01 1.69 -2.69; O 2.15 -1.22 -2.29; O -3.03 1.52 -0.26; O -0.40 2.46 2.36; Zn -1.58 1.02 2.93", "its_own_atoms'_wavenumbers_cm⁻¹": [262, 182, 147], "formation_energy_eV": {"r²SCAN": -1.67, "HSE06": -1.69, "DD-PBE0": -2.19, "HISS": -2.42, "HSE06, relaxed": -1.73}, "of_which_the_images'_correction_in_r²SCAN_eV": 0.12, "to_add_for_a_free_energy_eV": {"against": "1 bar of Cl₂", "100 °C": 0.34}}], "notes": ["Adding this defect and undoing it lowered the cell by 0.14 eV in r²SCAN, so the search began again from the lower cell, in which the chosen O may have moved, and all values are counted from that.", "At charge −1, this is the form into which it settled while its hops were searched, 0.61 eV under the first search's lowest in r²SCAN."], "note_on_the_runs": "A run of rough relaxations has up to four, with the time of all and the steps of the longest.", "run_times": ["rough r²SCAN relaxations of a search, in our DFT code, 30 runs (168 to 169 atoms): 61 to 2,956 s each on 4 vCPUs (AMD EPYC, Intel Xeon).", "relaxations with a learned potential, and not DFT, 2 runs (169 atoms): 6 to 8 s each on one shared H100.", "r²SCAN relaxation and single point, in our DFT code, 4 runs (168 to 169 atoms): 327 to 596 s each on 8 vCPUs (Intel Xeon).", "single points in HSE06, DD-PBE0, HISS, with the search for lower states, in our DFT code, 3 runs (168 to 169 atoms): 43 to 70 s each on one H100.", "HSE06 relaxation and single point, in our DFT code, 3 runs (168 to 169 atoms): 31 to 33 s each on one H100.", "r²SCAN force constants by finite differences, in our DFT code, 4 runs (168 to 169 atoms): 211 to 625 s each on 8 vCPUs (AMD EPYC, Intel Xeon).", "the molecule Cl₂ in each method, with its modes, in our DFT code (2 atoms): 148 s on 8 vCPUs (AMD EPYC).", "rough r²SCAN relaxations of a search, in our DFT code (168 atoms): 53 s on 8 vCPUs (AMD EPYC).", "single points in r²SCAN, HSE06, DD-PBE0, HISS, with the search for lower states, in our DFT code (168 atoms): 134 s on one H100.", "single points in HSE06, with the search for lower states, in our DFT code (168 atoms): 37 s on one H100.", "r²SCAN relaxation and single point, in our DFT code (168 atoms): 19 s on one H200."]}